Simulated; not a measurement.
{"formula": "Sc4PdPt2", "space_group": "R-3m", "property": "plasma frequency and Fermi velocity", "method": {"name": "r²SCAN", "program": "The DFT code and BoltzTraP2 26.3.1", "known_error": "In our tests on 28 metals, its plasma frequencies missed the measured ones by 13% in the median and were mostly too high, most of all in the magnets Fe and FeSn, at 1.7 and 2.6 times the measured."}, "notes": ["BoltzTraP2 interpolated the bands from 144 irreducible k-points. The sums over the Fermi surface are at 300 K, without spin–orbit coupling. The plasma frequency is Drude's, unscreened. All electrons are taken to have one mean free path λ, which isn't calculated. Correlations that make electrons heavier are left out."], "values": {"plasma_frequency_eV": 3.38, "rms_fermi_velocity_1e5_m_per_s": 4.15, "resistivity_times_mean_free_path_1e-16_ohm_m2": 18.6, "lowest_plasma_frequency_eV": 3.23, "highest_plasma_frequency_eV": 3.46, "resistivity_times_mean_free_path_along_best_axis_1e-16_ohm_m2": 17.8, "resistivity_times_mean_free_path_along_worst_axis_1e-16_ohm_m2": 20.4}, "structure": {"cell": {"a": 4.606, "c": 22.335}, "sites": [["Sc", "6c", 0, 0, 0.1275], ["Sc", "6c", 0, 0, 0.3781], ["Pd", "3a", 0, 0, 0], ["Pt", "6c", 0, 0, 0.2511]], "relaxed_in": "r²SCAN", "starting_structure": "a calculated one from the Alexandria database"}, "ground_state": {"method": "r²SCAN", "program": "dft", "energy_above_hull_meV_per_atom": 12, "magnetic_order": "none"}, "notes_on_the_results": {"notes": ["The plasma frequency is 3.46 eV in the ab plane and 3.23 along c, with a root mean square of 3.38. On their own k-mesh, these sums have 0.50 states per eV and atom at the Fermi level.", "The resistivity times λ is 17.8 × 10⁻¹⁶ Ω m² in the ab plane and 20.4 along c, with a harmonic mean of 18.6."]}, "run_times": {"this_property": ["r²SCAN single point with band energies, 2 runs (7 atoms, 392 k-points): 16 s (bands at 58 k-points) and 19 s (bands at 144 k-points) on 4 vCPUs (AMD EPYC).", "r²SCAN single point with band energies (7 atoms, 392 k-points, bands at 320 k-points): 13 s on 16 vCPUs (AMD EPYC).", "BoltzTraP2, band interpolation and Boltzmann transport, 2 runs (7 atoms, 4 bands): 3 s (58 irreducible k-points) and 3 s (144 irreducible k-points) on 4 vCPUs (Intel Xeon).", "Together these used 6.2 vCPU-minutes."]}}